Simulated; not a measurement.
{"film": "amorphous In–Hf oxide (In:Hf = 5:1)", "atoms_in_a_cell": {"In": 50, "Hf": 10, "O": 95}, "method": "Plane-wave PAW calculations in our DFT code, on periodic amorphous cells of 52 to 72 metal atoms, which a learned potential quenched and r²SCAN relaxed. The other methods are single points there, and the nuclei are at rest. DD-PBE0 has 1/ε∞ of exact exchange, and HISS is a double range-separated hybrid. DD-RSH-CAM has Thomas and Fermi's range here, counting any filled outer d shells, which isn't fitted to ε(q) as the published method's is. In the gaps that share is 0.243 and that range 1.26 Å⁻¹, while for ε∞ DD-PBE0's share is 1.11 over r²SCAN's ε∞ of the cell. The structures are from the one k-point (¼, ¼, ¼), and the levels and masses from a 2×2×2 mesh that includes Γ. Permittivities are by perturbation theory, with the field on a shifted 2×2×2 mesh in r²SCAN, and at that one k-point in DD-PBE0, which lowered a hybrid's ε∞ by 1% in a cell of InGaZnO₄. The middle of the smooth cutoff is at 540 eV, or 510 in the hybrids and 570 in TASK, and the ageing's trials were at 330.", "film's_making": "The film is modelled by 6 cubic and periodic cells of 155 atoms, with no surface and no hydrogen of their own. They're fully oxidised (In at +3, Hf at +4), so no cation dopes them, and they have no carriers. A learned potential cooled each from a melt, at 30 K/ps from 1,900 to 700 K, at no pressure. Its cations began mixed at random, and cells so small can't show whether they would separate. 5 more of this film's cells were dropped for beginning to crystallise. r²SCAN relaxed the cells to zero pressure, though a cube keeps a shear stress, mostly of 1 to 2 GPa, and aged them: it put a vacancy (neutral, and +2) or a proton at each O, or a hydride beside each metal atom, relaxed, undid that and relaxed again, and kept forms that were over 0.04 eV lower with no O–O or metal–metal bond. A wider search can still find lower ones. A sputtered or ALD film isn't made so, and its structure may differ.", "definitions": "The gap is from the highest filled level to the lowest empty one. The former is a localised tail state, so it isn't a Tauc gap. An edge's zero is the electrostatic potential within 0.5 Å of the O nuclei, less the free atom's, as a mean. It depends on the PAW datasets, so only changes between films in one method mean anything. Those aren't band offsets, since the zero moves with O's neighbours, as a core level does. The mass is the mean of three at the conduction band's minimum, with no carriers. The ions' part is harmonic and at fixed strain, and one soft mode can raise it greatly, so a film's is its cells' median. A metal atom is bonded to each O within 2.65 Å for In and 2.75 Å for Hf. The number of atoms that a state is spread over is the inverse of the sum of their shares' squares. Bragg strength is the mean of the three largest |⟨exp(ik·r)⟩|², and crystal-like atoms are counted by Steinhardt's q₆, each for the more ordered of the cations and the anions. A cell that passed 0.35 or 25% was dropped.", "known_errors": "The following tests are of the same methods in amorphous In–Ga–Zn oxides, and not in this film. In one cell of InGaZnO₄, Γ alone gave gaps within 0.05 eV (1.1%) of this mesh's in r²SCAN, TASK, HSE06, PBE0, DD-RSH-CAM and G₀W₀, and finer meshes raised r²SCAN's ε∞ by 0.4%. G₀W₀'s gap there, at Γ, was 21% wider from HSE06 than from r²SCAN. Before any ageing, eight cells of InGaZnO₄ that were three times as large had mean gaps at Γ 11 ± 4% narrower in r²SCAN and 7 ± 2% in HSE06 than eight of 168 atoms (with standard errors). So the gap isn't converged in size, probably since a larger cell holds a deeper tail state. In r²SCAN those cells were 1.3 ± 0.8% denser, and their mean bonds 0.1 to 0.2% longer. For ten cells drawn at random across the films, r²SCAN in VASP (at 600 eV, with its own PAW datasets) gave gaps at Γ 1.2 to 2.7% narrower than our DFT code's, and pressures of 0.8 to 1.1 GPa, which our DFT code's stiffnesses turn into 0.8 to 1.2% more volume. With harder datasets, at 750 eV and Γ alone, one of them had −0.6 GPa.", "lab_check": "Measured amorphous oxides with Sn, Si or Mg were compared with the nearest of our films, or with a mean of two. Films with W, Al, Hf or any other added cation weren't checked, nor were any masses, edges or permittivities. Four densities, of In–Si and In–Sn oxides, were 7.2% off in r²SCAN (root mean square), and their changes by 60% of the measured ones, which misses our bars of 5 and 50%. In–Si's three were 5 to 9% too high and In–Sn's 4% too low, but they were measured in different ways. With no bar set, ours were 16 and 21% denser than an ALD Sn–Zn oxide and SnO₂ from solution. The peaks of nine In–O, Sn–O and Zn–O bond lengths were 0.8% off (root mean square), within our bar of 2%. Against six measured gaps of oxides with Sn or Mg, HSE06's were 17 to 45% too narrow (31% on average), which misses our bar of 15%, r²SCAN's 63% and TASK's 36%, while DD-RSH-CAM's were on average 18% too wide. HISS's and DD-PBE0's were 12 and 15% off, either way (root mean squares). No method gave the changes from film to film better than guessing none, though the papers' ways of reading a gap differ by about as much as their films do. A measured gap is an extrapolated onset, which leaves out the tail states that set these.", "cell": 1, "structure_in_r²SCAN": {"cube's_side_Å": 12.6403, "positions_Å": ["In 4.054 11.012 1.548", "In 10.588 10.410 1.328", "In 1.012 11.019 3.500", "In 11.561 0.897 3.676", "In 10.744 4.005 12.049", "In 5.384 6.258 5.676", "In 10.464 8.900 7.976", "In 2.547 8.209 3.560", "In 7.034 10.425 6.279", "In 8.964 1.245 5.342", "In 12.575 0.134 0.613", "In 9.458 0.400 11.216", "In 12.503 3.142 6.186", "In 11.190 5.966 6.990", "In 10.293 10.799 5.045", "In 10.527 12.482 8.140", "In 7.329 3.932 10.563", "In 1.467 11.179 9.241", "In 0.095 6.475 0.777", "In 9.976 3.237 8.885", "In 5.577 0.744 5.720", "In 0.623 9.522 6.460", "In 7.331 3.917 6.589", "In 8.392 7.278 4.736", "In 7.967 9.948 9.889", "In 11.511 10.428 10.864", "In 1.695 3.186 12.327", "In 1.785 0.734 6.677", "In 7.540 7.145 8.273", "In 9.575 7.093 1.165", "In 8.859 2.348 1.634", "In 2.370 1.474 3.527", "In 7.078 1.294 8.533", "In 12.554 3.667 2.332", "In 6.001 3.011 3.510", "In 4.716 3.877 12.528", "In 1.435 9.577 0.160", "In 6.717 7.059 11.578", "In 3.837 8.523 7.286", "In 5.874 8.604 3.283", "In 2.021 6.208 5.999", "In 3.896 10.993 4.932", "In 9.754 4.461 3.789", "In 10.200 6.821 10.359", "In 3.029 0.098 11.544", "In 2.947 4.905 2.568", "In 3.516 6.946 0.085", "In 4.753 11.743 8.382", "In 0.769 4.858 9.252", "In 3.602 2.345 9.558", "Hf 7.425 12.176 3.111", "Hf 6.759 5.702 1.919", "Hf 1.258 8.008 9.469", "Hf 0.126 1.628 9.811", "Hf 6.486 0.701 12.211", "Hf 11.595 7.797 4.226", "Hf 3.745 3.415 6.035", "Hf 7.469 9.944 0.699", "Hf 4.411 5.837 9.222", "Hf 4.535 9.473 10.736", "O 3.469 6.931 2.195", "O 9.414 1.009 3.158", "O 7.865 3.406 8.576", "O 10.674 10.727 7.082", "O 10.615 1.389 9.666", "O 10.415 3.957 1.856", "O 11.825 3.597 9.989", "O 5.145 0.864 9.578", "O 9.418 11.441 9.771", "O 8.703 3.347 5.182", "O 6.405 9.216 11.770", "O 4.802 12.323 12.619", "O 6.566 5.740 9.759", "O 4.639 4.098 10.197", "O 10.877 6.273 12.288", "O 8.160 9.222 7.761", "O 10.423 8.909 10.053", "O 3.500 11.201 10.126", "O 5.923 10.284 9.486", "O 10.841 11.932 12.357", "O 3.072 12.112 3.081", "O 6.936 8.113 1.611", "O 6.137 6.526 3.689", "O 5.471 5.949 0.257", "O 4.150 9.610 3.219", "O 3.667 9.500 0.001", "O 1.679 3.203 10.079", "O 2.140 2.967 2.110", "O 1.494 9.451 2.229", "O 3.762 7.510 5.382", "O 7.671 1.318 10.546", "O 4.856 10.186 6.766", "O 3.768 12.568 6.432", "O 2.013 0.641 9.701", "O 0.580 5.026 7.048", "O 0.410 1.539 11.824", "O 6.191 10.895 1.993", "O 8.678 6.235 2.927", "O 7.634 3.869 2.476", "O 3.190 8.862 9.266", "O 12.142 9.858 4.591", "O 10.749 3.953 7.132", "O 1.813 7.831 7.352", "O 8.742 10.960 2.162", "O 3.941 5.094 7.294", "O 1.438 11.384 7.221", "O 10.827 0.246 5.484", "O 4.280 2.061 4.437", "O 5.666 4.218 5.263", "O 1.045 9.707 10.711", "O 2.421 6.170 9.522", "O 9.771 8.808 4.389", "O 5.396 7.191 7.848", "O 5.028 4.216 2.109", "O 9.709 6.779 8.246", "O 8.383 11.613 4.959", "O 9.360 4.630 10.531", "O 12.306 6.639 9.499", "O 0.905 0.244 4.510", "O 0.897 7.343 4.598", "O 11.385 7.471 2.229", "O 6.877 8.699 5.099", "O 2.915 4.866 0.189", "O 8.128 7.822 10.238", "O 0.859 5.506 2.482", "O 11.889 11.667 2.419", "O 10.501 6.112 4.918", "O 2.153 9.880 5.002", "O 6.575 12.236 7.331", "O 5.878 11.597 4.537", "O 8.988 1.171 7.459", "O 2.998 4.852 4.726", "O 3.497 2.132 11.903", "O 12.228 12.093 9.670", "O 1.806 2.550 5.402", "O 7.507 6.085 6.365", "O 11.625 3.145 4.272", "O 7.683 11.708 12.097", "O 12.499 1.623 2.020", "O 1.515 7.461 12.244", "O 7.134 0.950 1.477", "O 9.239 9.018 0.398", "O 11.597 7.947 6.431", "O 0.086 1.643 7.682", "O 9.709 2.189 12.409", "O 7.015 1.327 4.279", "O 6.490 2.901 12.174", "O 5.900 2.366 7.021", "O 8.028 5.975 0.267", "O 4.588 7.351 10.822", "O 0.012 4.304 0.183", "O 11.989 9.543 0.106", "O 0.069 9.345 8.482", "O 3.057 2.369 7.583", "O 1.796 11.768 0.302"], "greatest_shear_stress_from_being_held_cubic_GPa": 1.5}, "network_in_r²SCAN": {"percent_of_atoms_by_their_number_of_bonds": {"In": {"5": 40, "6": 60}, "Hf": {"5": 10, "6": 50, "7": 40}, "O": {"3": 39, "4": 61}}, "bonds'_quartiles_Å": {"In–O": [2.111, 2.16, 2.23], "Hf–O": [2.068, 2.124, 2.186]}, "percent_of_linked_polyhedra_that_share": {"a corner": 65, "an edge": 34, "a face": 0}, "radius_of_a_cell's_widest_void_to_the_nuclei_Å": 2.6, "Bragg_strength": 0.32, "percent_of_crystal-like_atoms": 10, "mean_Bader_charges_e": {"In": 1.94, "Hf": 2.7, "O": -1.3}}, "edge_states_in_HSE06": {"highest_filled": {"atoms_that_it_is_spread_over": 11, "percent_on": {"In": 7, "Hf": 1, "O": 93}}, "lowest_empty": {"atoms_that_it_is_spread_over": 136, "percent_on": {"In": 42, "Hf": 2, "O": 56}}}, "warnings_on_these_values": ["permittivities: soft_polar_mode", "DD-PBE0's ε∞: coarse_field_mesh"], "values": {"gap, in eV": {"r²SCAN": 1.62, "TASK": 2.52, "HSE06": 2.54, "HISS": 3.42, "DD-PBE0": 3.18, "DD-RSH-CAM": 3.87}, "valence edge against a reference at the O atoms, in eV": {"r²SCAN": -10.53, "TASK": -11.07, "HSE06": -11.2, "HISS": -12.22, "DD-PBE0": -11.57, "DD-RSH-CAM": -12.3}, "conduction edge against a reference at the O atoms, in eV": {"r²SCAN": -8.91, "TASK": -8.54, "HSE06": -8.66, "HISS": -8.8, "DD-PBE0": -8.39, "DD-RSH-CAM": -8.43}, "electron's effective mass, in m₀": {"r²SCAN": 0.25, "TASK": 0.298, "HSE06": 0.264}, "optical permittivity ε∞": {"r²SCAN": 4.48, "DD-PBE0": 4.09}, "ions' part of the static permittivity": {"r²SCAN": 17.5}, "density, in g/cm³": {"r²SCAN": 7.44}, "mean In–O bond, in Å": {"r²SCAN": 2.186}, "mean Hf–O bond, in Å": {"r²SCAN": 2.141}, "mean number of bonds of In": {"r²SCAN": 5.6}, "mean number of bonds of Hf": {"r²SCAN": 6.3}, "mean number of bonds of O": {"r²SCAN": 3.61}}, "ageing_in_r²SCAN": {"trials": 689, "distinct_lower_forms_found,_summed_over_their_rounds": 6, "lower_forms_taken": 2, "each_cell's_fall_in_energy_eV": [0.59], "like_trials_afterwards_at_random_sites": 24, "falls_of_over_0.04_eV_in_those": []}, "note_on_the_runs": "A run of the ageing, or of its test, holds up to about 50 relaxations, of which only the longest gives the steps and atoms below. A figure in a warning there is one run's.", "run_times": ["anneals by molecular dynamics, and relaxations with a learned potential, and not DFT, 3 runs (155 atoms): 74 to 717 s each on one shared H100.", "r²SCAN relaxation of the atoms and the volume, in our DFT code, 2 runs (155 atoms): 61 to 208 s each on 16 vCPUs (AMD EPYC, Intel Xeon).", "rough r²SCAN relaxations that age the cell, in our DFT code, 230 runs (154 to 156 atoms): 182 to 1,992 s each on 8 vCPUs (AMD EPYC, Intel Xeon).", "r²SCAN relaxations of the ageing's lower forms, in our DFT code (155 atoms): 118 s on 16 vCPUs (AMD EPYC).", "permittivities by perturbation theory, in r²SCAN and then DD-PBE0, in our DFT code (155 atoms): 88 s on one H100.", "single points in r²SCAN, TASK, HSE06, HISS, DD-PBE0, DD-RSH-CAM, with the search for lower states, in our DFT code (155 atoms): 212 s on one H100.", "effective masses by perturbation theory, in r²SCAN, TASK and HSE06, in our DFT code (155 atoms): 22 s on one H100.", "r²SCAN relaxations that test the cell's ageing, in our DFT code (154 atoms): 4,161 s on 16 vCPUs (Intel Xeon)."]}